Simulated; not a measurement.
{"formula": "BiMnO3", "space_group": "P2_1/c", "property": "refractive index and optical absorption", "method": {"name": "r²SCAN+U by independent particles, moved to HSE06's gap, without excitons, local fields, phonons or spin–orbit coupling", "program": "dft", "known_error": "We have no test on magnets, and in our tests on 54 other crystals with direct gaps over 1.2 eV, it missed the refractive index measured below the gap by 3% on average."}, "notes": ["HSE06 can hold up moments and open a false gap in a compound that is really a metal, as many with one d electron or a mixed valence are.", "The onsets share the error of HSE06's gap. In our tests on 44 magnetic insulators of 3d metals, HSE06 missed the measured gap, mostly an edge of absorption, by 0.7 eV on average, and was usually too wide.", "Coordinates of k are in the reciprocal axes of the conventional cell.", "The remaining notes are on the crystal's structure and ground state.", "In our tests on oxides, the gap in r²SCAN with a U missed measured ones by 0.5 eV on average, and was about as often too wide as too narrow.", "r²SCAN+U can choose the wrong magnetic order, or give one to a crystal that really has none."], "caution": "Some of these results are doubtful; see the notes after them.", "values": {"refractive_index_at_long_wavelengths": 2.76, "electronic_permittivity": 7.61, "refractive_index_at_589_nm": 2.99, "refractive_index_at_589_nm_by_polarisation": {"at 33° from c": 2.87, "along b": 2.98, "at 54° from a": 3.13}, "birefringence_at_long_wavelengths": 0.07, "birefringence_at_589_nm": 0.259, "abbe_number": null, "onset_of_direct_absorption_at_1_per_μm_eV": 1.67, "onset_above_band_gap_eV": 0.02, "onset_of_direct_absorption_at_10_per_μm_eV": 1.77, "direct_absorption_at_589_nm_per_μm": 13, "efficiency_of_an_ideal_solar_cell_0.5_μm_thick_by_direct_absorption_percent": 29.0}, "structure": {"cell": {"a": 9.684, "b": 5.521, "c": 9.898, "beta": 111.13}, "sites": [["Bi", "4e", 0.1133, 0.0328, 0.3755], ["Bi", "4e", 0.3775, 0.0247, 0.1412], ["Mn", "2a", 0, 0, 0], ["Mn", "2d", 0.5, 0, 0.5], ["Mn", "4e", 0.253, 0.0218, 0.7416], ["O", "4e", 0.1016, 0.6706, 0.106], ["O", "4e", 0.1315, 0.0663, 0.8915], ["O", "4e", 0.1426, 0.1766, 0.1617], ["O", "4e", 0.3369, 0.0584, 0.5608], ["O", "4e", 0.39, 0.7367, 0.3289], ["O", "4e", 0.4173, 0.2452, 0.3404]], "relaxed_in": "r²SCAN+U (U = 1.7 eV on Mn)", "starting_structure": "a calculated one from the Materials Project"}, "ground_state": {"method": "r²SCAN+U", "program": "dft", "energy_above_hull_meV_per_atom": 22, "magnetic_order": "ferromagnetic"}, "notes_on_the_results": {"notes": ["Every transition is moved up by 1.29 eV, which makes the least direct gap 1.67 eV, as in HSE06. The band gap in HSE06 is 1.65 eV, and without phonons nothing is absorbed between the two.", "The transition across r²SCAN+U's least direct gap, at a point near k = (0.07, 0.36, 0.03), is weak: its Kane energy 2|p|²/m is 0.18 eV, as a mean over polarisations. The first transition at that point whose mean Kane energy is 1 eV or more lies 1.59 eV higher.", "The polarisations' onsets lie close together: their spread, from where one reaches 1 per μm to where all do, is 0.05 eV.", "Up to 9 eV, the mean ε₂, smoothed by 0.1 eV, has peaks of 5.6 at 2.9 eV and 9.1 at 6.7 eV.", "Light of 589 nm lies above the direct gap, so the index there is the real part of a complex one, which we haven't tested and which can change fast with the wavelength. The mean index doesn't rise from 656 nm to 486, where it is 3.04 and 2.94, so it has no Abbe number.", "Sunlight (AM1.5G) offers 24.2 mA/cm² above the band gap of 1.65 eV, of which a film 500 nm thick on a mirror, with no reflection at its front, absorbs 23.4. With only the radiative loss of a perfect absorber with that gap, a film's efficiency would be 29.0%. That is as uncertain as the absorption near the edge.", "The shift exceeds the gap that it corrects, so the strength of the absorption near the edge is uncertain. Where that absorption is strong, the index is uncertain too, even at long wavelengths. In a magnet one shift for all transitions is crude, and those within an ion's own shell, which colour many such crystals, are missing. If p, d or f levels of Bi form a band edge, spin–orbit coupling mixes them, which can brighten a weak or forbidden transition, though not one that parity forbids.", "The remaining notes are on the crystal's structure and ground state.", "The ground state's band edges weren't searched for again with spin–orbit coupling, so its gap with that may be too wide."]}, "run_times": {"this_property": ["HSE06 single point with band energies (40 atoms, 16 k-points, bands at 3 k-points, spin-polarised): 53 s on 32 vCPUs (AMD EPYC).", "r²SCAN+U single point with independent-particle optics (40 atoms, 96 k-points, 358 bands, k·p interpolation between the k-points, spin-polarised): 3.5 min on 16 vCPUs (AMD EPYC).", "r²SCAN+U single point with independent-particle optics (40 atoms, 96 k-points, 1 k-point for the optics, 86 empty bands, spin-polarised): 2.5 min on 16 vCPUs (AMD EPYC).", "Together these used 2.1 vCPU-hours."]}}